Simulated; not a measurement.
{"molecule": "YCp", "what": "The cross section and rate for the ionisation of (cyclopentadienyl)yttrium by electrons, with its polarisability, in the gas", "formula": "C5H5Y", "ligands": {"Cp": "cyclopentadienyl"}, "about": "Each species is calculated as one molecule in vacuum, in its lowest form found. Molecules are chosen to fill series, and some have never been made.", "series": ["The ions of MCp, in the gas", "The ions of YX, in the gas", "The ions of YCpₙ, in the gas"], "method": {"structure": "The lowest form found of the neutral, a singlet, from starts that the learned potential OrbMol-v2 proposed. It was relaxed in ωB97X-D3(BJ), in PySCF.", "cross_section": "The binary-encounter-Bethe (BEB) model of Kim and Rudd (Phys. Rev. A 50, 3954), a formula with no fitted constant, on the binding and kinetic energies of Hartree–Fock orbitals from PySCF 2.15.1. Those are in def2-TZVP. The level with the largest share (99%) of the orbital that ωB97X-D3(BJ)'s ion lacks is moved to ωB97M-V's vertical ionisation energy, as is any that lies above that, and the others keep Hartree–Fock's energies, which are often too deep. The rates depend strongly on those levels, so they're rougher than the peak. It's the total over all the ions that a collision gives, but leaves out excitation followed by autoionisation. Orbitals of like energies are listed together. Atoms beyond Ne have that basis uncontracted, and SBKJC core potentials, after Huo and Kim (Chem. Phys. Lett. 319, 576). Ionisation from those cores is left out.", "on_G₀W₀'s_levels": "The same sum, on ωB97X-D3(BJ)'s orbitals in that basis, with their binding energies from PySCF's G₀W₀ (density-fitted, by analytic continuation), and with no level moved. Each estimates a band of the photoelectron spectrum, without spin–orbit coupling, though beyond about 20 eV a real band often breaks up into satellites. Levels that DFT puts deeper than 40 eV only keep DFT's energies, and are marked so. A level's make-up is Löwdin's, in the free atoms' orbitals.", "dipole_and_polarisability": "ωB97M-V without its VV10 term, in PySCF, with all electrons in x2c-TZVPPall and diffuse functions. The polarisability is the electronic part alone, from the dipole in small static fields."}, "checks_against_measurements": ["On 1 measured peak cross section of a transition metal's compound, BEB on Hartree–Fock's levels is off by 0.30 Å² (2.0%), but that is too few to judge. BEB on G₀W₀'s levels is off by 9.7%.", "The rates, and the cross sections away from the peak, aren't checked.", "On 23 measured first photoelectron bands of transition metals' compounds (mostly closed shells), G₀W₀ is off by a mean of 0.25 eV (2.6%) and at most 0.7 eV, which passes the limit of 5% that was set beforehand. Their deeper levels aren't checked.", "On 16 measured polarisabilities (of hydrides, halides, three metallocenes and OsO4), ωB97M-V is off by a mean of 0.31 Å³ (3.6%), which passes the limit of 6% that was set beforehand, as do its trends. It had no case like this one, so this counts as unchecked."], "doubts": ["Some of these results are doubtful; see the notes after them."], "vertical_ionisation_energy_eV": {"ωB97M-V": 5.6, "PBE0-D3(BJ)": 5.38, "r²SCAN-D4": 5.14, "B2GP-PLYP-D3(BJ)": 5.53, "CCSD(T)": 5.74}, "Hartree–Fock_orbitals_[binding_eV,kinetic_eV,electrons]": [[5.0, 8.8, 2, "moved to the ionisation energy"], [9.6, 28.4, 4], [14.9, 36.9, 4], [15.0, 25.3, 2], [15.5, 34.7, 4], [19.8, 26.1, 2], [20.7, 35.8, 4], [26.7, 41.5, 4], [32.2, 39.8, 2], [36.6, 36.2, 6], [61.9, 24.6, 2], [306.1, 435.9, 10]], "BEB_cross_section_Å²": {"8 eV": 2.53, "10 eV": 4.23, "12 eV": 5.96, "15 eV": 7.84, "20 eV": 10.7, "30 eV": 14.3, "50 eV": 16.6, "70 eV": 16.6, "100 eV": 15.6, "200 eV": 11.8, "500 eV": 6.77, "1000 eV": 4.07}, "its_peak": {"eV": 59, "Å²": 16.8}, "BEB_rate_coefficient_for_Maxwellian_electrons_m³_per_s": {"kT = 2 eV": {"value": 5.4e-15, "with_the_methods'_highest_and_lowest_ionisation_energies": [4.8e-15, 7.7e-15]}, "kT = 3 eV": {"value": 1.9e-14, "with_the_methods'_highest_and_lowest_ionisation_energies": [1.7e-14, 2.5e-14]}, "kT = 5 eV": {"value": 6e-14, "with_the_methods'_highest_and_lowest_ionisation_energies": [5.7e-14, 7.3e-14]}, "kT = 10 eV": {"value": 1.8e-13, "with_the_methods'_highest_and_lowest_ionisation_energies": [1.8e-13, 2e-13]}}, "on_G₀W₀'s_levels": {"G₀W₀_levels_[binding_eV,kinetic_eV,electrons,make-up]": [[5.5, 10.8, 2, "83% Y 5s"], [9.3, 30.2, 4, "88% C 2p"], [13.4, 37.4, 4, "78% C 2p"], [13.5, 26.3, 2, "90% C 2p"], [14.0, 35.6, 4, "70% C 2p, 27% H 1s"], [17.8, 26.4, 2, "57% C 2p, 29% H 1s"], [18.3, 36.6, 4, "49% C 2p, 25% C 2s"], [22.8, 42.2, 4, "54% C 2s, 29% C 2p"], [27.1, 40.2, 2, "60% C 2s, 22% C 2p"], [33.2, 36.2, 6, "97% Y 4p"], [54.8, 24.7, 2, "98% Y 4s", "DFT's"], [279.9, 435.4, 10, "99% C 1s", "DFT's"]], "BEB_cross_section_Å²": {"8 eV": 2.47, "10 eV": 4.2, "12 eV": 5.92, "15 eV": 8.18, "20 eV": 11.6, "30 eV": 15.8, "50 eV": 18.5, "70 eV": 18.5, "100 eV": 17.3, "200 eV": 13.1, "500 eV": 7.47, "1000 eV": 4.48}, "its_peak": {"eV": 60, "Å²": 18.6}, "BEB_rate_coefficient_for_Maxwellian_electrons_m³_per_s": {"kT = 2 eV": 5.4e-15, "kT = 3 eV": 1.9e-14, "kT = 5 eV": 6.3e-14, "kT = 10 eV": 2e-13}, "agreement": "Its first level, at 5.52 eV, is 1% below ωB97M-V's vertical ionisation energy. Its peak is 11% above that on Hartree–Fock's levels, and its rate at kT = 3 eV is 1% above theirs."}, "in_ωB97M-V": {"dipole_moment_D": 0.94, "mean_polarisability_Å³": 26.6}, "atoms_in_ωB97X-D3(BJ)_Å": "Y 0.000 0.000 0.000; C -0.781 2.374 -0.742; C -0.036 2.569 0.440; C 1.310 2.248 0.166; C 1.397 1.854 -1.186; C 0.106 1.932 -1.747; H -1.844 2.529 -0.857; H -0.429 2.901 1.391; H 2.129 2.290 0.870; H 2.296 1.541 -1.700; H -0.160 1.689 -2.767", "notes_on_the_results": {"doubts": ["The methods disagree on the spin of YCp: the triplet is lower in r²SCAN-D4, by up to 0.21 eV. The relaxed YCp is taken as the singlet in every method."]}, "run_times": ["ωB97X-D3(BJ) relaxations of a neutral species, with its vibrations, and its single points in four functionals and with spin–orbit coupling, and its ions at that structure, its Hartree–Fock orbitals and its dipole in small fields, in PySCF (11 atoms): 836 s on 8 vCPUs (AMD EPYC).", "ωB97X-D3(BJ) single points of a neutral and its cation, with the neutral's Hartree–Fock orbitals and G0W0 levels, in PySCF (11 atoms): 79 s on 4 vCPUs (AMD EPYC)."]}